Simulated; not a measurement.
{"formula": "Mn2CoIr", "space_group": "I-4m2", "property": "electric field gradients and quadrupole couplings", "method": {"name": "r²SCAN", "program": "dft", "known_error": "These runs use the DFT code's usual PAW data, as the ground state did."}, "notes": ["The gradients are for atoms at rest. Vzz is the tensor's principal value of largest size. A coupling is the size of eQVzz/h, for the isotope's tabulated quadrupole moment Q (Stone, IAEA, INDC(NDS)-0833, 2021). A site's number counts its element's sites in the structure's order.", "Spin–orbit coupling is left out, which can move the gradients at and beside Ir. In our tests it moved some heavy elements' by next to nothing, and Bi's in Bi₂Se₃ by over half.", "The gradients are those of the magnetic state, whose order, uneven filling of the orbitals or slight distortion can give a site a gradient or an asymmetry that the structure's symmetry forbids. Where it makes a site's atoms differ, the largest is given. An NQR line leaves out the hyperfine field of that order, which would split it.", "The remaining notes are on the crystal's structure and ground state.", "r²SCAN puts the magnetic metals Cr, Fe and Co too low in energy beside many of their compounds, so one that has been made can seem unstable, most of all where that element is among its competing phases.", "r²SCAN can give a metal moments that are too large, or that the real one lacks, and can choose the wrong order.", "r²SCAN's large moments on Mn made several metals' volumes over 5% too large in our tests."], "caution": "Some of these results are doubtful; see the notes after them.", "values": {"sites": {"Mn1": {"Vzz_1e21_V_per_m2": -1.31, "asymmetry": 0.0, "isotope": "55Mn", "quadrupole_coupling_size_MHz": 10.4, "highest_NQR_line_MHz": 3.13}, "Mn2": {"Vzz_1e21_V_per_m2": 3.22, "asymmetry": 0.0, "isotope": "55Mn", "quadrupole_coupling_size_MHz": 25.7, "highest_NQR_line_MHz": 7.7}, "Co": {"Vzz_1e21_V_per_m2": 1.45, "asymmetry": 0.0, "isotope": "59Co", "quadrupole_coupling_size_MHz": 14.7, "highest_NQR_line_MHz": 3.15}, "Ir": {"Vzz_1e21_V_per_m2": 5.19, "asymmetry": 0.0, "Vzz_axis": "along c", "isotope": "191Ir", "quadrupole_coupling_size_MHz": 102, "highest_NQR_line_MHz": 51.2}}}, "structure": {"cell": {"a": 3.811, "c": 7.205}, "sites": [["Mn", "2a", 0, 0, 0], ["Mn", "2c", 0, 0.5, 0.25], ["Co", "2b", 0, 0, 0.5], ["Ir", "2d", 0, 0.5, 0.75]], "relaxed_in": "r²SCAN", "starting_structure": "a calculated one from the Alexandria database"}, "ground_state": {"method": "r²SCAN", "program": "dft", "energy_above_hull_meV_per_atom": 79, "magnetic_order": "ferrimagnetic"}, "notes_on_the_results": {"notes": ["By Löwdin's projections in the DFT code, Ir's d orbitals hold 8.16 electrons, and dxy + dx²−y² − (dxz + dyz)/2 − dz² is +0.02, with z along the axis of Vzz. These counts move charge from anions to cations, so they compare only between sites with like neighbours, and to about 0.03 electron. A positive imbalance makes Vzz more positive, but uneven p orbitals, which aren't counted, often outweigh it.", "The gradient at Ir is less sure than the known error says.", "At Mn1, Mn2 and Co, a coarser mesh of k-points may change the gradient by up to a quarter, or by 0.04 × 10²¹ V/m² where it is small.", "The remaining notes are on the crystal's structure and ground state.", "Another structure of this formula, one built by analogy with a form of Mn₂RhIr, in space group Fm-3m, lies 21 meV per atom below the crystal."]}, "run_times": {"this_property": ["r²SCAN single point with electric field gradients (4 atoms, 21,296 k-points, spin-polarised): 3.4 min on 16 vCPUs (Intel Xeon).", "r²SCAN single point with electric field gradients on a coarser k-mesh as a check (4 atoms, 7,776 k-points, spin-polarised): 2.1 min on 4 vCPUs (Intel Xeon).", "r²SCAN single point (4 atoms, 3,888 k-points, spin-polarised): 1.9 min on 4 vCPUs (AMD EPYC).", "Together these used 70 vCPU-minutes."]}}